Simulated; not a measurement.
{"formula": "Ru(Se2O5)(SeO4)", "space_group": "Cc", "property": "band gap", "method": {"name": "HSE06, without phonons or spin–orbit coupling", "program": "dft", "known_error": "In our one test on a magnet of a 4d or 5d metal HSE06's gap was about 2 eV wider than the measured one, and in 44 magnetic insulators of 3d metals it missed by 0.7 eV on average."}, "notes": ["Coordinates of k are in the reciprocal axes of the conventional cell.", "The remaining notes are on the crystal's structure and ground state.", "r²SCAN can choose the wrong magnetic order, or give one to a crystal that really has none."], "caution": "The crystal's structure or ground state is in some doubt; see the notes after the results.", "values": {"band_gap_eV": 2.06, "gap_type": "indirect", "valence_top_at": "zone-boundary point k = (1, 0, 0)", "conduction_bottom_at": "Γ", "least_direct_gap_eV": 2.19, "least_direct_gap_at": "zone-boundary point k = (1, 0, 0)"}, "structure": {"cell": {"a": 14.026, "b": 7.686, "c": 9.25, "beta": 127.96}, "sites": [["Ru", "4a", 0, 0.2456, 0], ["Se", "4a", 0.0804, 0.4683, 0.7998], ["Se", "4a", 0.2495, 0.0023, 0.2541], ["Se", "4a", 0.376, 0.4812, 0.6397], ["O", "4a", 0.0639, 0.4674, 0.9675], ["O", "4a", 0.0675, 0.3136, 0.2575], ["O", "4a", 0.1508, 0.144, 0.0795], ["O", "4a", 0.1828, 0.0954, 0.8213], ["O", "4a", 0.2391, 0.4431, 0.9259], ["O", "4a", 0.316, 0.1076, 0.6923], ["O", "4a", 0.3494, 0.1479, 0.4229], ["O", "4a", 0.4243, 0.3188, 0.2375], ["O", "4a", 0.4449, 0.4748, 0.5396]], "relaxed_in": "r²SCAN", "starting_structure": "a calculated one from the Alexandria database"}, "ground_state": {"method": "r²SCAN", "program": "dft", "energy_above_hull_meV_per_atom": 60, "band_gap_eV": 0.68, "magnetic_order": "antiferromagnetic"}, "notes_on_the_results": {"notes": ["The remaining notes are on the crystal's structure and ground state.", "The ground state leaves out spin–orbit coupling, which is strong on Ru, and can change or remove the moments, and with them the order and any gap."]}, "run_times": {"this_property": ["HSE06 single point with band energies (26 atoms, 3×3×3 k-mesh, bands at 6 k-points, spin-polarised): 2.4 min on 16 vCPUs (AMD EPYC)."]}}